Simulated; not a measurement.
{"formula": "In4Cl3F", "space_group": "Pmn2_1", "property": "orbital make-up of the electronic states", "method": {"name": "r²SCAN+rVV10, with Löwdin's projections of the states", "program": "our DFT code", "known_error": "In our tests on 61 crystals, our DFT code and VASP agreed within 0.05 eV on a centre and 1 point on a share nine times in ten, but another choice of orbitals often changes a share by 10 to 60% of itself, and typically moves a centre by 0.1 eV, or by 0.3 for an early metal's d and 0.7 for a metal's p."}, "notes": ["Our DFT code projects the states on free atoms' orbitals, made orthogonal by Löwdin's method, and our own script averages over energy, so counts and shares are approximate.", "A shell's centre is the mean energy of the middle 80% of its filled states, over all its element's atoms, and its marks are the means around their 10% and 90% points. Its count includes its share of the bonds, so a formally empty shell has one too.", "What a shell has below the lowest energy that is counted, as in the 2s bands of N, O and F, is left out, so its count can be short.", "Energies are from the valence-band top, and states are counted down to −12 eV, or −17 for In 5s. A shell may have gaps between its marks, so its centre is a mean and needn't be a level. Weight in a distant band can pull a mark far out, and the centre too.", "The shares of the highest filled and the lowest empty state are means over any states that are degenerate with them. Those within 0.3 eV can differ, since a flatter band nearby can outweigh that state.", "The rest of the states lies in shells that aren't named, such as most elements' outer s, or in no orbital, as between the atoms.", "These states are calculated without spin–orbit coupling, which would split In 5p.", "The remaining notes are on the crystal's structure and ground state.", "The gap of a halide in r²SCAN+rVV10 is typically 25 to 35% too narrow, by our tests."], "caution": "The crystal's structure or ground state is in some doubt; see the notes after the results.", "values": {"filled_shells": {"In 5s": {"electrons_per_atom": 1.6, "centre_eV": -3.21, "lower_mark_eV": -6.6, "upper_mark_eV": -0.6}, "In 5p": {"electrons_per_atom": 0.8, "centre_eV": -3.81, "lower_mark_eV": -6.1, "upper_mark_eV": -1.3}, "Cl 3p": {"electrons_per_atom": 5.4, "centre_eV": -3.75, "lower_mark_eV": -5.4, "upper_mark_eV": -2.0}, "F 2p": {"electrons_per_atom": 5.6, "centre_eV": -5.61, "lower_mark_eV": -6.7, "upper_mark_eV": -3.8}}, "shares_within_0.3_eV_of_the_valence_band_top_percent": {"In 5s": 64, "Cl 3p": 23, "In 5p": 9, "F 2p": 1, "the rest": 2}, "shares_within_0.3_eV_of_the_conduction_band_bottom_percent": {"In 5p": 72, "In 5s": 10, "Cl 3p": 7, "F 2p": 1, "the rest": 9}, "shares_of_the_highest_filled_state_percent": {"In 5s": 63, "Cl 3p": 27, "In 5p": 7, "the rest": 2}, "shares_of_the_lowest_empty_state_percent": {"In 5p": 71, "In 5s": 11, "Cl 3p": 9, "F 2p": 1, "the rest": 9}}, "structure": {"cell": {"a": 11.525, "b": 6.174, "c": 5.98}, "sites": [["In", "2a", 0, 0.2272, 0], ["In", "2a", 0, 0.6281, 0.377], ["In", "4b", 0.1688, 0.7795, 0.9191], ["Cl", "2a", 0, 0.0482, 0.5136], ["Cl", "4b", 0.2541, 0.3471, -0.011], ["F", "2a", 0, 0.5766, 0.7542]], "relaxed_in": "r²SCAN+rVV10", "starting_structure": "a calculated one from the Alexandria database"}, "ground_state": {"method": "r²SCAN+rVV10", "program": "our DFT code", "energy_above_hull_meV_per_atom": 46, "magnetic_order": "none"}, "notes_on_the_results": {"notes": ["The remaining notes are on the crystal's structure and ground state.", "The crystal's relaxation moved far from the starting structure."]}, "run_times": {"this_property": ["Our DFT code, r²SCAN+rVV10 single point with density of states (16 atoms, 60 k-points, 450-point k-mesh for the density of states): 63 s on 16 vCPUs (Intel Xeon)."]}}